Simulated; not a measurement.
{"property": "adsorption energy", "adsorbate": "N2O", "adsorbate_name": "nitrous oxide", "adsorbate_formula": "N2O", "surface": "bare Cu(100)", "series": ["Adsorption of oxidants on bare Cu(100), changing the oxidant"], "definition": "The energy of the slab with one adsorbate, less those of the relaxed clean slab and the free adsorbate, so that a negative one means binding. It has no zero-point, thermal or spin–orbit term.", "method": "Plane-wave PAW DFT, with a dipole correction and Gaussian smearing of 0.2 eV, extrapolated to none. r²SCAN+rVV10 relaxed the slabs at a cutoff of 570 eV with a shifted 2×2 mesh, and their energies are single points with a shifted 4×4 mesh. rev-vdW-DF2 and vdW-DF2 each relaxed the lowest structure and its references again, with no search of its own (so a looser form may be lower in it) and with the slab scaled to its own lattice, at 510 eV (570 for vdW-DF2). The free adsorbate is in a box, at Γ with 0.01 eV of smearing. The DFT code's cutoffs are the middle of a smooth edge, and its single points have its search for lower electronic states. The slab's runs have no spin.", "slab": "The slab was cut from the bulk crystal, with 4 atomic layers. The lowest 2 are held at the bulk's places. Its cell has 64 Cu, and one adsorbate on one side, which is 0.99 per nm².", "search": "The learned potential PET-MAD with D3 and another learned potential proposed poses from 208 starts and 24 further moves. DFT took a few steps in 13 trials, and went on to relax 4. The search was for the whole molecule, and didn't look for its reactions, whose products may lie much lower. Starts were put in contact, so a barrier may lie between the gas and a structure here.", "known_errors": "Against 16 measured energies of NH₃ and small organic molecules on Cu, Ag, Au and Pt, r²SCAN+rVV10 failed our check. It missed them by 0.22 eV on average (31% of their mean), always binding too strongly, and changes between like cases by 0.22 eV (42%). The other methods' errors in the energies were 11% in rev-vdW-DF2, 34% in vdW-DF2 and 55% in RPBE (4 cases). Against the RPA on its own structures, on Cu, Ru, Mo and TiN, r²SCAN+rVV10 bound molecules more strongly by 0.42 eV on average (44%, in 38 cases), and atoms and radicals by 0.45 eV (12%, in 17). rev-vdW-DF2 did so by 21% and 13%. In 70 random cases, two searches that were at least as thorough as this one differed by over 0.05 eV in five (by up to 1.2 eV, or about 50%), and in a sixth only one of them found a minimum with the molecule whole. So a lower structure is missed in a few per cent or more. In 25 cases, 1.3 to 2 times the area moved the energy by 0.02 eV on average (1%), and 0.19 at most. On ten metallic faces two more held layers moved CO's and O's energies by 0.06 eV on average (2%), and by 0.13 at most.", "adsorption_energy_eV": {"r²SCAN+rVV10": -0.52, "rev-vdW-DF2": -0.22, "vdW-DF2": 0.01}, "agreement": "The functionals disagree on the sign, which is negative only in r²SCAN+rVV10 and rev-vdW-DF2. They span 0.53 eV, or 102% of r²SCAN+rVV10's value.", "lower_product_from_another_start": {"about": "So in r²SCAN+rVV10 the whole adsorbate is at best metastable. The barrier to this wasn't calculated and may be high, and other products may lie lower.", "binding": "It is split into N2 (bonded to the surface's Cu) and O (bonded to the surface's Cu). Within the adsorbate 1 N–O bond opened.", "energy_from_the_same_zero_eV": {"r²SCAN+rVV10": -3.07, "rev-vdW-DF2": -2.52, "vdW-DF2": -2.66}}, "in_r²SCAN+rVV10": {"geometry": {"about": "A bond here is a distance within 0.4 Å of the sum of two covalent radii, or 0.3 Å with H.", "binding": "1 of its N is bonded to 2 Cu of the surface; its O is bonded to 1 Cu of the surface; 1 of its N is bonded to 1 Cu of the surface.", "bonds_to_the_surface": {"adsorbate N (which had bonds to 1 N) to surface Cu": {"ang": [1.9, 1.94], "bond_index_ICOBI": [0.31, 0.3]}, "adsorbate O (which had bonds to 1 N) to surface Cu": {"ang": [1.93], "bond_index_ICOBI": [0.22]}, "adsorbate N (which had bonds to 1 N and 1 O) to surface Cu": {"ang": [2.02], "bond_index_ICOBI": [0.21]}}, "height_of_its_lowest_N_over_the_outermost_Cu_ang": 1.29, "its_most_changed_bonds_free_and_adsorbed_ang": {"N–O": [[1.179, 1.322]], "N–N": [[1.126, 1.261]]}, "angles_free_and_adsorbed_deg": {"at its bonded N": [[180.0], [118.6]]}, "largest_move_in_the_slab_but_for_H_ang": {"Cu": 0.28}, "shortest_distance_to_its_periodic_images_ang": 8.21}, "parts_of_the_energy_eV": {"straining_the_slab": 0.36, "straining_the_adsorbate": 3.4, "joining_the_two_in_those_shapes": -4.28}, "rVV10's_term_within_the_whole_eV": -0.25, "bader_charges_e": {"net_on_the_adsorbate's_atoms": -1.14, "at_its_closest_bonds_before_and_after": {"adsorbate N (which had bonds to 1 N)": [0.19, -0.56], "adsorbate O (which had bonds to 1 N)": [-0.36, -0.64], "adsorbate N (which had bonds to 1 N and 1 O)": [0.17, 0.05], "surface Cu": [-0.02, 0.23]}}, "dipole_of_the_free_adsorbate_debye": 0.12, "work_function_clean_and_covered_eV": [4.66, 5.11], "d_band_centre_of_the_clean_site_from_the_fermi_level_eV": {"Cu": -2.5}, "vibrations": {"about": "Harmonic and unscaled. The slab is fixed but for atoms bonded to the adsorbate (unless 6.5 or more times as heavy as their partner), so some modes are partly the slab's. The zero-point change is with all of it fixed. The adsorbed list has only modes with over 12% of their kinetic energy on the adsorbate. Modes against the surface are rough, and those under 100 cm⁻¹ aren't listed.", "free_per_cm": [2343, 1338, 617, 616], "adsorbed_per_cm": [1300, 970, 784, 408, 389, 371, 289, 204, 179, 169, 139, 134, 125, 117, 102], "change_of_zero_point_energy_on_adsorption_eV": -0.02}, "other_relaxed_structures": [{"binding": "1 of its N is bonded to 1 Cu of the surface.", "closest_bonds": ["adsorbate N (which had bonds to 1 N) to surface Cu, 2.11 Å"], "energy_from_the_same_zero_eV": -0.3}], "structure": {"about": "In Å, from the slab's nearest atom, with z along the outward normal.", "cell_ang": [[10.07, 0.0, 0.0], [0.0, 10.07, 0.0], [0.0, 0.0, 22.0]], "adsorbate": ["N 0.71 1.27 1.22", "N 1.90 1.12 1.59", "O 2.64 2.19 1.81"], "nearest_atoms_of_the_slab": ["Cu 0.00 0.00 0.00", "Cu 2.80 2.88 0.01", "Cu 0.10 2.70 0.05", "Cu 2.68 0.06 0.06", "Cu 1.40 1.41 -1.80", "Cu 5.24 2.67 -0.11", "Cu -1.11 1.39 -1.82", "Cu -2.46 0.14 -0.12", "Cu 2.64 5.27 -0.10", "Cu -2.39 2.66 -0.11", "Cu 5.16 0.14 -0.11", "Cu 3.87 1.42 -1.79", "Cu 1.38 -1.09 -1.81"]}}, "as_the_other_functionals_relaxed_it": {"rev-vdW-DF2": {"lattice_longer_by_percent": 1.3, "bond_from_its_N_to_Cu_ang": 1.91}, "vdW-DF2": {"lattice_longer_by_percent": 5.4, "bond_from_its_N_to_Cu_ang": 1.97}}, "orbital_levels_from_the_vacuum_eV": {"about": "An empty level within 1.2 eV of the vacuum is left out.", "r²SCAN+rVV10": {"free_adsorbate": {"highest_filled": -8.64, "lowest_empty": -1.22}}}, "runs_below": "They are those on the slab with its adsorbate, and any that ran out of memory. The references' had like inputs, and are left out with their warnings. The first steps were stopped after six on purpose, which the DFT code can call a failure.", "run_times": ["relaxations with a learned potential, and not DFT (67 atoms): 24 s on one shared H100.", "search for poses with the learned potential PET-MAD-S 1.6.0 and D3 (67 atoms): 467 s on 16 vCPUs (Intel Xeon).", "r²SCAN+rVV10 first steps from several poses in the DFT code, 4 runs (67 atoms): 386 to 745 s each on 8 vCPUs (AMD EPYC).", "r²SCAN+rVV10 relaxation, 3 runs (67 atoms): 321 to 1,625 s each on 8 vCPUs (AMD EPYC, Intel Xeon).", "r²SCAN+rVV10 forces at displaced structures, for vibrations, in the DFT code (67 atoms): 4,152 s on 8 vCPUs (Intel Xeon).", "r²SCAN+rVV10 single point, 3 runs (67 atoms): 504 to 695 s each on 16 vCPUs (AMD EPYC, Intel Xeon).", "rev-vdW-DF2 relaxation, 2 runs (67 atoms): 149 to 187 s each on 8 vCPUs (Intel Xeon).", "rev-vdW-DF2 single point, 2 runs (67 atoms): 38 to 66 s each on 16 vCPUs (AMD EPYC).", "vdW-DF2 relaxation, 2 runs (67 atoms): 247 to 583 s each on 8 vCPUs (Intel Xeon).", "vdW-DF2 single point, 2 runs (67 atoms): 66 to 91 s each on 16 vCPUs (AMD EPYC)."]}